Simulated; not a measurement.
{"formula": "C5H4N2O5Sr", "space_group": "P2_1/c", "property": "spin–orbit splittings at the band edges", "method": {"name": "r²SCAN with spin–orbit coupling", "program": "dft", "known_error": "In our tests on 11 semiconductors with no atom heavier than tellurium, r²SCAN's split-off energies were typically 5% under the measured ones (in Carrier and Wei, arXiv:cond-mat/0403409), while its gaps are usually too narrow, and its spin splittings have had only one test against measurement (Sakano et al., arXiv:1205.3005)."}, "notes": ["The bands, and so the gap, were made self-consistent with spin–orbit coupling, with no atom moved.", "The crystal has an inversion, which with time reversal keeps every level twofold, so no band's spins are split.", "Coordinates of k are in the reciprocal axes of the conventional cell.", "The remaining notes are on the crystal's structure and ground state.", "The gap in r²SCAN+rVV10 is typically 20 to 30% too narrow, by our tests."], "values": {"r²SCAN_gap_without_the_coupling_eV": 3.86, "r²SCAN_gap_with_the_coupling_eV": 3.86, "valence_top_at": "Γ", "conduction_bottom_at": "near k = (0.17, 0, 0.25)", "valence_spin_splitting_meV": 0, "valence_spin_splitting_coefficient_α_eV_Å": 0, "conduction_spin_splitting_meV": 0, "conduction_spin_splitting_coefficient_α_eV_Å": 0}, "structure": {"cell": {"a": 9.19, "b": 11.991, "c": 6.075, "beta": 98.57}, "sites": [["Sr", "4e", 0.0082, 0.1212, 0.2341], ["C", "4e", 0.1854, 0.1299, 0.7652], ["C", "4e", 0.2843, 0.5116, 0.6947], ["C", "4e", 0.3474, 0.1272, 0.778], ["C", "4e", 0.4202, 0.5779, 0.7011], ["C", "4e", 0.436, 0.0388, 0.7393], ["O", "4e", 0.1145, 0.0571, 0.6433], ["O", "4e", 0.1295, 0.2008, 0.8811], ["O", "4e", 0.1486, 0.708, 0.9702], ["O", "4e", 0.1609, 0.5563, 0.6168], ["O", "4e", 0.2946, 0.086, 0.2663], ["N", "4e", 0.42, 0.6852, 0.6348], ["N", "4e", 0.4387, 0.2123, 0.8541], ["H", "4e", 0.1515, 0.6567, 0.8458], ["H", "4e", 0.2487, 0.7374, 0.0161], ["H", "4e", 0.401, 0.5436, 0.1838], ["H", "4e", 0.4065, 0.2063, 0.3678]], "relaxed_in": "r²SCAN+rVV10", "starting_structure": "a measured one from the Crystallography Open Database"}, "ground_state": {"method": "r²SCAN+rVV10", "program": "dft", "energy_above_hull_meV_per_atom": 150, "magnetic_order": "none"}, "notes_on_the_results": {"notes": ["Without the coupling, neither edge is a threefold level that lies clear of the other bands, so no split-off energy is given."]}, "run_times": {"this_property": ["r²SCAN single point, 2 runs (68 atoms): 11 s (20 k-points) and 22 s (60 k-points) on 16 vCPUs (AMD EPYC).", "r²SCAN single point with band energies, 2 runs (68 atoms, 20 k-points): 17 s (bands at 21 k-points) and 34 s (bands at 64 k-points) on 16 vCPUs (AMD EPYC).", "r²SCAN+SOC single point with band energies (68 atoms, 20 k-points, with a search for the band edges over many further k-points): 42 s on 16 vCPUs (AMD EPYC).", "Together these used 34 vCPU-minutes."]}}